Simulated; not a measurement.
{"formula": "Mg3ZnO4", "space_group": "P4/mmm", "property": "point defect", "of": {"defect": "Li on Mg's site", "site": ["Mg", "2h", 0.5, 0.5, 0.2505]}, "method": {"name": "HSE06 supercell at one k-point, with the atoms held where r²SCAN left them after a search in PBEsol, and corrected for its size", "program": "VASP 6.6.1, with our DFT code for the band gap and the permittivities, and pydefect 0.10.1 for the correction", "known_error": "Only two deep acceptors' levels were checked, which were 0.06 and 0.13 eV deeper than measured; it binds localised holes less deeply than our study in r²SCAN, by up to 2 eV in the widest gaps."}, "notes": ["Charges from +1 to −1 were calculated, in a supercell of 96 atoms whose images lie 10.3 Å apart. There, at one mean-value k-point, away from Γ, VASP relaxed eleven defect structures with PBEsol, and then, with r²SCAN, the best at each charge that the defect held. A relaxation stops, often at its first step in the second functional, once it is predicted to gain under 4 meV more in the first or 8 meV in the second, and that gain is counted. One that runs out of steps may have up to 50 meV left. The size correction (after Kumagai and Oba) uses a static permittivity of 11.9 to 12.4 by axis. Of two sites it is on the one that is lowest at a charge of −1, by 0.03 eV in PBEsol. Its other charges were started only there, and on another site its levels may differ.", "Only the nearest neighbours are listed, so longer bonds may be left out.", "The remaining notes are on the crystal's structure and ground state.", "The gap in r²SCAN is typically 20 to 30% too narrow, by our tests."], "caution": "Some of these results are doubtful; see the notes after them.", "values": {"host_band_gap_eV": 4.52, "stable_charges": [0, -1], "further_charges_may_be_stable": true, "transition_levels": [{"charges": "0/-1", "above_valence_band_eV": null, "below_conduction_band_eV": null}]}, "structure": {"cell": {"a": 2.987, "c": 8.439}, "sites": [["Mg", "1a", 0, 0, 0], ["Mg", "2h", 0.5, 0.5, 0.2505], ["Zn", "1b", 0, 0, 0.5], ["O", "1c", 0.5, 0.5, 0], ["O", "1d", 0.5, 0.5, 0.5], ["O", "2g", 0, 0, 0.2476]], "relaxed_in": "r²SCAN", "starting_structure": "a calculated one from the Alexandria database"}, "ground_state": {"method": "r²SCAN", "program": "our DFT code", "energy_above_hull_meV_per_atom": 24, "magnetic_order": "none"}, "notes_on_the_results": {"notes": ["VASP then ran HSE06 on two of the defect's structures and on the perfect cell, with the atoms held. Those are the states that were stable in r²SCAN or might become so, and the hybrid hasn't tested any other charge. The valence-band top is the perfect cell's highest level, moved by r²SCAN's step from its k-point to the true top, and the gap of 4.5 eV is HSE06's by our DFT code.", "As the Fermi level rises through the gap, the defect's charge goes from 0 to −1. (0/−1) isn't settled: at a charge of 0, the study in r²SCAN, with self-interaction taken out, traps its hole, and the hybrid binds it less than that study does, and by under 0.6 eV if at all, on a structure from that study. It isn't known whether the defect can turn positive.", "Counting from the valence-band top, the study from r²SCAN's energies, in the same gap, has (0/−1) at 0.47 eV. That study's energy at a charge of 0 isn't plain r²SCAN's, whose self-interaction tends to spread a carrier. The trapped hole's energy is taken from its orbital, as calculated in the same structure without that carrier.", "At a charge of −1, it has 6 O at 2.15 to 2.19 Å, where Mg had 6 O at 2.11 Å.", "With self-interaction taken out, the study in r²SCAN traps a hole 0.47 eV from the valence-band top, at a charge of 0. Methods can differ by half an eV or more on such a carrier, even on one structure.", "These further numbers aren't settled. A state at a charge of 0 isn't counted, since a carrier is bound less than in r²SCAN with its self-interaction taken out. If it is counted, then by HSE06's own states, at 0 and −1, (0/−1) lies 0.09 eV inside the valence band. The energy of so spread a hole depends on the cell. At its one k-point, the perfect crystal's highest filled level lies 0.32 eV below the valence-band top, and the hole gains up to 0.14 eV by exchange with itself.", "No starting structure put a second hole into the first one's distortion, so a state with two may lie lower than any here, which would deepen its level or add one.", "HSE06 often makes so wide a gap too narrow, by a few tenths of an eV or, in the widest, by over 2 eV, so levels may lie further from one edge or both than is given, and one just inside the true gap may be missed.", "Another form of this crystal is 2 meV per atom lower, so this one may be unstable to a distortion that this supercell can't hold."]}, "run_times": {"this_property": ["Our DFT code, r²SCAN single point (8 atoms, 128 k-points): 5 s on 4 vCPUs (AMD EPYC).", "Our DFT code, HSE06 single point with band energies (8 atoms, 147 k-points, bands at 3 k-points): 23 s on 16 vCPUs (AMD EPYC).", "Our DFT code, r²SCAN single point with band energies (8 atoms, 288 k-points, bands at 4 k-points): 7 s on 4 vCPUs (AMD EPYC).", "Our DFT code, r²SCAN DFPT Γ-point phonons, permittivity and Born charges with their ground state (8 atoms, 128 k-points, further k-points of its own for the field's response): 21 s on 4 vCPUs (AMD EPYC).", "pydefect, finite-size charge corrections, 17 runs: 2 to 3 s each on 4 vCPUs, summing to 36 s.", "Its runs, timed or not, include those on the perfect crystal, and the semilocal search for the defect's structures."]}}